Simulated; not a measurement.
{"formula": "Sm", "space_group": "R-3m", "property": "relaxed structure and ground state", "method": {"name": "r²SCAN+rVV10", "program": "our DFT code", "in_general": "The crystal is relaxed with density functional theory in our DFT code, a plane-wave PAW code, using r²SCAN+rVV10, with spin. That is r²SCAN, a meta-GGA functional, with the nonlocal rVV10 term for dispersion forces. DFT starts from a learned potential's guess (PET-MAD or PET-OMat) where that lies near the starting structure, and from the starting structure too where the guess goes far. A few collinear magnetic orders are tried wherever a moment survives, and the relaxation keeps the starting symmetry unless such an order lowers it. All this is at 0 K, for perfectly ordered crystals, without zero-point energy, spin–orbit coupling or a Hubbard U.", "caveats": ["The steps are smaller in alloys. The energy above competing phases mostly cancels these steps. A frozen 4f shell overstates the lanthanides' contraction. In our r²SCAN tests against measured cells, insulators' volumes were typically 2% too large with Pr or Nd and 1 to 2% too small with Dy to Tm, against 0.5% too large with Y, La or Lu.", "Our PAW files hold the 4f electrons of Sm in the core, as those of a trivalent ion, so its 4f moments and levels are left out unless a method treats that shell by name."]}, "notes": ["Sm is calculated as trivalent, with its 4f electrons held in the core, so their moment and levels are left out. Its PAW file is pslibrary's, regenerated by Quantum ESPRESSO 7.5's atomic code with an added f projector that was set by agreement with VASP."], "caution": "Some of these results are doubtful; see the notes after them.", "values": {"volume_Å3_per_atom": 33.65, "density_g_per_cm3": 7.42, "formation_energy_eV_per_atom": 0.0, "band_gap_eV": 0.0, "magnetic_order_without_4f_moments": "antiferromagnetic", "net_spin_moment_without_4f_moments_μB_per_formula_unit": 0.0, "largest_atomic_spin_moment_without_4f_moments_μB": 0.21}, "structure": {"cell": {"a": 3.651, "c": 26.235}, "sites": [["Sm", "3a", 0, 0, 0], ["Sm", "6c", 0, 0, 0.2225]], "relaxed_in": "r²SCAN+rVV10", "starting_structure": "a measured one from the Crystallography Open Database", "before_relaxation": {"space_group": "R-3m", "cell": {"a": 3.621, "c": 26.249}, "sites": [["Sm", "3a", 0, 0, 0], ["Sm", "6c", 0, 0, 0.2222]]}}, "measured": ["Measured at an unlisted temperature: a = 3.621 Å and c = 26.249 Å (Daane et al., Acta Crystallographica, 1954; COD 9014498). The relaxed volume is 1.6% larger. In the measured cell, the relaxed fractional coordinates put every atom within 0.01 Å of its measured place."], "notes_on_the_results": {"notes": ["Relaxed Sm: space group R-3m, 3 atoms in the primitive cell, 33.65 Å³ per atom, 7.42 g/cm³", "Neighbours: Sm1 has 12 Sm (6 at 3.59 and 6 at 3.65 Å) [cuboctahedron]. Sm2 has 12 Sm (3 at 3.59, 3 at 3.61 and 6 at 3.65 Å) [anticuboctahedron].", "Formation energy: 0.000 eV per atom, from rhombohedral Sm (space group R-3m, with weak antiferromagnetic 5d moments in r²SCAN+rVV10; another order or stacking of that metal may lie slightly lower).", "Holding 4f in the core leaves false steps in formation energy. Beyond La's own error against measurement, our sesquioxides in plain r²SCAN are bound too weakly by 0.4 eV for each Pr, 0.25 for Nd and 0.1 for Sm, and too strongly for Dy, Ho and Tm. The steps are smaller in alloys. The energy above competing phases mostly cancels these steps. A frozen 4f shell overstates the lanthanides' contraction. In our r²SCAN tests against measured cells, insulators' volumes were typically 2% too large with Pr or Nd and 1 to 2% too small with Dy to Tm, against 0.5% too large with Y, La or Lu.", "Magnetism: antiferromagnetic, with no net moment. Spins are opposed in all of the Sm2–Sm2 pairs at 3.61 Å and in none at 3.65 Å. The spins form alternating (001) layers, 2.9 to 5.8 Å apart. The moments within atomic spheres, whose radii are about 0.4 of each atom's shortest bond and so grow with it, are Sm2 ±0.21 μB. DFT often gives a metal weak moments that the real one lacks, so these may not be real. Sm's 4f moment is left out, since its 4f electrons are held in the core.", "This is the lowest state found from six collinear starts. On the structure relaxed from parallel spins, rougher runs with fewer k-points give the states these energies in meV per magnetic atom, by the share of Sm2–Sm2 pairs that are opposed: this order (all at 3.59 Å), −14.3; no moments, 0. With each relaxed and with the full k-points, this state lies 17.1 meV per magnetic atom below the state without moments. The atoms that count as magnetic here are 2/3 of the Sm.", "Band gap (r²SCAN+rVV10): none, so it is a metal. The density of states at the Fermi level, averaged over about 0.1 eV, is 1.05 per eV per atom."], "on_the_method": {"caveats": ["Holding 4f in the core leaves false steps in formation energy. Beyond La's own error against measurement, our sesquioxides in plain r²SCAN are bound too weakly by 0.4 eV for each Pr, 0.25 for Nd and 0.1 for Sm, and too strongly for Dy, Ho and Tm."]}}, "run_times": {"this_calculation": ["Our DFT code, r²SCAN+rVV10 single point, 6 runs (3 atoms): from 5 s (432 k-points, light settings) to 18 s (432 k-points, spin-polarised, light settings) on 4 vCPUs, summing to 62 s.", "Our DFT code, r²SCAN+rVV10 single point, 2 runs (6 atoms, 196 k-points, spin-polarised, light settings): 8 to 25 s each on 16 vCPUs.", "Our DFT code, r²SCAN+rVV10 relaxation, 5 runs (3 atoms): from 8 s (2,700 k-points, 4 steps) to 32 s (2,700 k-points, spin-polarised, 4 steps) on 16 vCPUs, summing to 71 s.", "Our DFT code, r²SCAN+rVV10 single point with band energies (3 atoms, 2,700 k-points, bands at 267 k-points, spin-polarised): 28 s on 16 vCPUs (AMD EPYC).", "Together these used 39 vCPU-minutes."]}}